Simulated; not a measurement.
{"formula": "Sr4AuIn3", "space_group": "P4/mmm", "property": "orbital make-up of the electronic states", "method": {"name": "r²SCAN, with Löwdin's projections of the states", "program": "our DFT code", "known_error": "In our tests on 61 crystals, our DFT code and VASP agreed within 0.05 eV on a centre and 1 point on a share nine times in ten, but another choice of orbitals often changes a share by 10 to 60% of itself, and typically moves a centre by 0.1 eV, or by 0.3 for an early metal's d and 0.7 for a metal's p."}, "notes": ["Our DFT code projects the states on free atoms' orbitals, made orthogonal by Löwdin's method, and our own script averages over energy, so counts and shares are approximate.", "A shell's centre is the mean energy of the middle 80% of its filled states, over all its element's atoms, and its marks are the means around their 10% and 90% points. Its count includes its share of the bonds, so a formally empty shell has one too.", "Energies are from the Fermi level, and states are counted down to −12 eV, or −17 for In 5s and In 5p. A shell may have gaps between its marks, so its centre is a mean and needn't be a level. Weight in a distant band can pull a mark far out, and the centre too.", "Densities of states are of both spins, and are converged to about 5%, except beside narrow peaks and in dips. Those at the Fermi level are averaged over about 0.1 eV, so beside a steep edge they take in its tail.", "The rest of the states lies in shells that aren't named, such as most elements' outer s, or in no orbital, as between the atoms. Most metals' empty p shells aren't projected on, so their neighbours' counts and shares take in part of that weight.", "The empty d shell of Sr is projected on for the shares, and not for the counts.", "The d shell of Sr is wide enough to take in part of the neighbours' states, so its weight at the Fermi level can be too high.", "These states are calculated without spin–orbit coupling, which would split Au 5d and In 5p."], "values": {"filled_shells": {"Au 5d": {"electrons_per_atom": 9.9, "centre_eV": -4.33, "lower_mark_eV": -4.7, "upper_mark_eV": -4.0}, "In 5s": {"electrons_per_atom": 1.6, "centre_eV": -5.14, "lower_mark_eV": -6.2, "upper_mark_eV": -2.8}, "In 5p": {"electrons_per_atom": 2.7, "centre_eV": -1.18, "lower_mark_eV": -3.5, "upper_mark_eV": -0.3}}, "states_at_the_fermi_level_per_eV_per_atom": 0.54, "mean_states_per_eV_per_atom_in_ranges_from_the_fermi_level": {"−1.5 to 0 eV": 0.65, "−0.3 to 0 eV": 0.63, "0 to 0.3 eV": 0.52, "0 to 1.5 eV": 0.51}, "shares_at_the_fermi_level_percent": {"In 5p": 43, "Sr 4d": 42, "In 5s": 3, "Au 5d": 1, "the rest": 12}, "states_at_the_fermi_level_per_eV_per_atom_of_its_element": {"Sr 4d": 0.45, "Au 5d": 0.042, "In 5s": 0.043, "In 5p": 0.61}}, "structure": {"cell": {"a": 3.945, "c": 16.39}, "sites": [["Sr", "2g", 0, 0, 0.1134], ["Sr", "2g", 0, 0, 0.3726], ["Au", "1c", 0.5, 0.5, 0], ["In", "1d", 0.5, 0.5, 0.5], ["In", "2h", 0.5, 0.5, 0.2453]], "relaxed_in": "r²SCAN", "starting_structure": "a calculated one from the Alexandria database"}, "ground_state": {"method": "r²SCAN", "program": "our DFT code", "energy_above_hull_meV_per_atom": 46, "magnetic_order": "none"}, "notes_on_the_results": {"notes": ["Within 1.5 eV of the Fermi level the density of states, per eV and atom and averaged over about 0.1 eV, is highest (0.76) at −0.90 eV. Within 1.5 eV of the Fermi level it is lowest (0.45) at −0.60 eV."]}, "run_times": {"this_property": ["Our DFT code, r²SCAN single point with density of states, 2 runs (8 atoms, 243 k-points, 1,156-point k-mesh for the density of states): 16 to 17 s each on 16 vCPUs (AMD EPYC).", "Of these, the runs added for the analysis of the shells (methods run: r²SCAN) used 4.3 vCPU-minutes.", "Of these, the runs added for the analysis of the Fermi level (methods run: r²SCAN) used 4.5 vCPU-minutes.", "A calculation may also rest on runs that weren't added for it."]}}